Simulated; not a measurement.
{"formula": "Y3RhIr2In2Sn", "space_group": "Amm2", "property": "plasma frequency and Fermi velocity", "method": {"name": "r²SCAN", "program": "The DFT code and BoltzTraP2 26.3.1", "known_error": "In our tests on 28 metals, its plasma frequencies missed the measured ones by 13% in the median and were mostly too high, most of all in the magnets Fe and FeSn, at 1.7 and 2.6 times the measured."}, "notes": ["BoltzTraP2 interpolated the bands from 3328 irreducible k-points. The sums over the Fermi surface are at 300 K, without spin–orbit coupling. The plasma frequency is Drude's, unscreened. All electrons are taken to have one mean free path λ, which isn't calculated. Correlations that make electrons heavier are left out."], "values": {"plasma_frequency_eV": 3.27, "rms_fermi_velocity_1e5_m_per_s": 3.73, "resistivity_times_mean_free_path_1e-16_ohm_m2": 19.0, "lowest_plasma_frequency_eV": 2.5, "highest_plasma_frequency_eV": 4.34, "resistivity_times_mean_free_path_along_best_axis_1e-16_ohm_m2": 11.7, "resistivity_times_mean_free_path_along_worst_axis_1e-16_ohm_m2": 29.3}, "structure": {"cell": {"a": 3.895, "b": 13, "c": 7.501}, "sites": [["Y", "2a", 0, 0, 0], ["Y", "4d", 0, 0.2046, 0.385], ["Rh", "2a", 0, 0, 0.5832], ["Ir", "4e", 0.5, 0.1647, 0.0935], ["In", "4e", 0.5, 0.128, 0.7183], ["Sn", "2b", 0.5, 0, 0.3358]], "relaxed_in": "r²SCAN", "starting_structure": "a calculated one from the Open Quantum Materials Database"}, "ground_state": {"method": "r²SCAN", "program": "dft", "energy_above_hull_meV_per_atom": 3, "magnetic_order": "none"}, "notes_on_the_results": {"notes": ["The plasma frequency is 4.34 eV along a, 2.64 along b and 2.50 along c, with a root mean square of 3.27. On their own k-mesh, these sums have 0.62 states per eV and atom at the Fermi level.", "The resistivity times λ is 11.7 × 10⁻¹⁶ Ω m² along a, 25.8 along b and 29.3 along c, with a harmonic mean of 19.0."]}, "run_times": {"this_property": ["r²SCAN single point with band energies (9 atoms, 240 k-points, bands at 79 k-points): 36 s on 4 vCPUs (Intel Xeon).", "r²SCAN single point with band energies, 10 runs (9 atoms, 240 k-points): from 16 s (bands at 190 k-points) to 51 s (bands at 1,109 k-points) on 16 vCPUs (AMD EPYC), summing to 5.7 min.", "BoltzTraP2, band interpolation and Boltzmann transport, 4 runs (9 atoms): from 4 s (6 bands, 79 irreducible k-points) to 12 s (7 bands, 1,260 irreducible k-points) on 4 vCPUs (AMD EPYC), summing to 26 s.", "BoltzTraP2, band interpolation and Boltzmann transport (9 atoms, 7 bands, 3,328 irreducible k-points): 59 s on 32 vCPUs (AMD EPYC).", "Together these used 2.1 vCPU-hours."]}}